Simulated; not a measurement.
{"formula": "BiOBr", "space_group": "P4/nmm", "property": "the gap, split-off energies, and Rashba and valley splittings of an insulator", "method": {"name": "a study of the band edges with spin–orbit coupling, starting from the crystal as relaxed in r²SCAN+rVV10", "program": "dft", "settings": {"functional": "r2SCAN"}, "run_in": "r²SCAN with spin–orbit coupling", "as_run": ["The DFT code calculated the crystal again in r²SCAN with spin–orbit coupling, self-consistently and with no atom moved."], "in_general": "The DFT code finds the band edges self-consistently with spin–orbit coupling, on the ground state's structure. A Rashba or other linear coefficient is half the slope at which the spins' branches part, from where time reversal joins them. In r²SCAN, split-off energies lie typically 5% under the measurements in Carrier and Wei (arXiv:cond-mat/0403409). One giant Rashba splitting matches Sakano's photoemission (arXiv:1205.3005). The gaps are too narrow. The DFT code gives the levels and spins. Our own scripts take their differences and slopes, and take the crystal field out of a split-off energy by Hopfield's model."}, "notes": ["The DFT code calculated the crystal again in r²SCAN with spin–orbit coupling, self-consistently and with no atom moved.", "The crystal has an inversion, which with time reversal keeps every level twofold, so no band's spins are split."], "structure": {"origin_choice": 2, "cell": {"a": 3.919, "c": 8.161}, "sites": [["Bi", "2c", 0.25, 0.25, 0.1525], ["O", "2a", 0.75, 0.25, 0], ["Br", "2c", 0.25, 0.25, 0.6576]], "relaxed_in": "r²SCAN+rVV10", "starting_structure": "a measured one from the Crystallography Open Database"}, "values": {"band_gap_with_spin–orbit_coupling_in_r²SCAN_in_eV": 2.21, "split-off_energy_of_the_valence_edge_in_r²SCAN_in_eV": null, "spin_splitting_at_the_valence_edge_in_r²SCAN_in_meV": 0, "linear_coefficient_of_the_valence_edge's_spin_splitting_in_r²SCAN_in_eV_Å": 0, "share_of_Rashba's_pattern_in_the_valence_edge's_spins_in_r²SCAN_in_%": 0, "share_of_the_valence_edge's_spins_on_one_axis_in_r²SCAN_in_%": null, "overall_share_of_the_valence_edge's_spins_on_one_axis_in_r²SCAN_in_%": null, "split-off_energy_of_the_conduction_edge_in_r²SCAN_in_eV": null, "spin_splitting_at_the_conduction_edge_in_r²SCAN_in_meV": 0, "linear_coefficient_of_the_conduction_edge's_spin_splitting_in_r²SCAN_in_eV_Å": 0, "share_of_Rashba's_pattern_in_the_conduction_edge's_spins_in_r²SCAN_in_%": 0, "share_of_the_conduction_edge's_spins_on_one_axis_in_r²SCAN_in_%": null, "overall_share_of_the_conduction_edge's_spins_on_one_axis_in_r²SCAN_in_%": null, "valley_splitting_of_the_valence_edge_in_r²SCAN_in_meV": 0}, "notes_on_the_results": {"notes": ["Band gap with the coupling: 2.21 eV, indirect, from a point near k = (0.4, 0, 0.5) to Z, against 2.55 eV without it. Here k is in the reciprocal axes of the conventional cell.", "Without the coupling, neither edge is a threefold level that lies clear of the other bands, so no split-off energy is given."]}, "run_times": {"this_calculation": ["r²SCAN single point, 2 runs (6 atoms): 2 s (64 k-points) and 4 s (294 k-points) on 4 vCPUs (AMD EPYC).", "r²SCAN single point with band energies, 2 runs (6 atoms, 64 k-points): 4 s (bands at 17 k-points) and 6 s (bands at 71 k-points) on 4 vCPUs (AMD EPYC).", "r²SCAN+SOC single point with band energies (6 atoms, 64 k-points, with a search for the band edges over many further k-points): 16 s on 16 vCPUs (AMD EPYC).", "Together these used 5.3 vCPU-minutes."]}}